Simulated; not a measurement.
{"formula": "Ca3Ag8Sn", "space_group": "R3m", "property": "electric field gradients and quadrupole couplings", "method": {"name": "r²SCAN", "program": "dft", "known_error": "In our tests on 74 crystals, 83 quadrupole couplings of various elements lay typically 10% from the measured ones, and within 25% four times in five, though small ones can be far off."}, "notes": ["The gradients are for atoms at rest. Vzz is the tensor's principal value of largest size. A coupling is the size of eQVzz/h, for the isotope's tabulated quadrupole moment Q (Stone, IAEA, INDC(NDS)-0833, 2021). A site's number counts its element's sites in the structure's order.", "Spin–orbit coupling is left out, which can move the gradients at and beside Sn. In our tests it moved some heavy elements' by next to nothing, and Bi's in Bi₂Se₃ by over half."], "caution": "Some of these results are doubtful; see the notes after them.", "values": {"sites": {"Ca1": {"Vzz_1e21_V_per_m2": 0.08, "asymmetry": 0.0, "Vzz_axis": "along c", "isotope": "43Ca", "quadrupole_coupling_size_MHz": 0.084, "highest_NQR_line_MHz": 0.018}, "Ca2": {"Vzz_1e21_V_per_m2": -1.24, "asymmetry": 0.0, "Vzz_axis": "along c (towards a neighbouring Ca)", "isotope": "43Ca", "quadrupole_coupling_size_MHz": 1.22, "highest_NQR_line_MHz": 0.262}, "Ca3": {"Vzz_1e21_V_per_m2": -0.23, "asymmetry": 0.0, "Vzz_axis": "along c (towards a neighbouring Sn)", "isotope": "43Ca", "quadrupole_coupling_size_MHz": 0.224, "highest_NQR_line_MHz": 0.048}, "Ag1": {"Vzz_1e21_V_per_m2": -7.29, "asymmetry": 0.0}, "Ag2": {"Vzz_1e21_V_per_m2": -12.4, "asymmetry": 0.0}, "Ag3": {"Vzz_1e21_V_per_m2": -8.14, "asymmetry": 0.45}, "Ag4": {"Vzz_1e21_V_per_m2": -10.1, "asymmetry": 0.08}, "Sn": {"Vzz_1e21_V_per_m2": 0.22, "asymmetry": 0.0}}}, "structure": {"cell": {"a": 5.61, "c": 28.156}, "sites": [["Ca", "3a", 0, 0, 0], ["Ca", "3a", 0, 0, 0.1288], ["Ca", "3a", 0, 0, 0.5156], ["Ag", "3a", 0, 0, 0.319], ["Ag", "3a", 0, 0, 0.8188], ["Ag", "9b", 0.1662, 0.8338, 0.4028], ["Ag", "9b", 0.1679, 0.8321, 0.9012], ["Sn", "3a", 0, 0, 0.6356]], "relaxed_in": "r²SCAN", "starting_structure": "a calculated one from the Alexandria database"}, "ground_state": {"method": "r²SCAN", "program": "dft", "energy_above_hull_meV_per_atom": 66, "magnetic_order": "none"}, "notes_on_the_results": {"notes": ["At Ca1, a coarser mesh of k-points changes the gradient by 15%.", "At Ca3, a coarser mesh of k-points changes the gradient by 17%.", "At Ag1, Ag2, Ag3, Ag4 and Sn, a coarser mesh of k-points may change the gradient by up to a quarter, or by 0.04 × 10²¹ V/m² where it is small."]}, "run_times": {"this_property": ["r²SCAN single point with electric field gradients (12 atoms, 864 k-points): 16 s on 16 vCPUs (AMD EPYC).", "r²SCAN single point with electric field gradients (12 atoms, 392 k-points): 47 s on 4 vCPUs (Intel Xeon).", "Together these used 7.4 vCPU-minutes."]}}